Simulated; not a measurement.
{"formula": "C7H9BrCuN", "space_group": "C2/c", "property": "Bader charges", "method": {"name": "r²SCAN+rVV10, with Bader's analysis of the density", "program": "our DFT code", "known_error": "In our tests on over 100 crystals, our DFT code's and VASP's mean charges of an element differed by 0.01 e in the median, and by about 0.3 e at most, in perchlorates, where our DFT code's match a calculation with all the electrons."}, "notes": ["Sites are numbered by element in the order of the structure's list, and are given only where an element's atoms differ by 0.05 e or more.", "A Bader charge is not an oxidation state: in a salt it's usually smaller, and in an alloy it also counts how the atoms share the space.", "Our own script averages the atoms' charges, and gives any maximum of the density on a bond between two like atoms of a non-metal or metalloid to those atoms.", "The remaining notes are on the crystal's structure and ground state.", "r²SCAN binds monovalent Cu in halides too weakly against divalent Cu and the metal, by 0.3 to 0.5 eV for each Cu atom in our tests against measurement. So it makes the real CuCl, CuBr and CuI unstable, and halides with less Cu too stable.", "r²SCAN+rVV10 puts Cu's and Ag's filled d levels too high, so such a compound's gap is typically 0.6 to 1.1 eV too narrow, and can close."], "values": {"mean_charges_e": {"N": -1.33, "H": 0.05, "Cu": 0.57, "C": 0.13, "Br": -0.59}, "charges_of_unlike_sites_e": {"H1": 0.02, "H2": 0.02, "H3": 0.07, "H4": 0.09, "H5": 0.01, "H6": 0.05, "H7": 0.06, "H8": 0.06, "H9": 0.04, "C1": 0.51, "C2": 0.52, "C3": -0.01, "C4": 0.01, "C5": -0.02, "C6": -0.04, "C7": -0.03}, "mean_basin_volumes_Å3": {"N": 13.0, "H": 6.6, "Cu": 14.4, "C": 9.8, "Br": 33.5}}, "structure": {"cell": {"a": 13.174, "b": 14.903, "c": 7.913, "beta": 100.19}, "sites": [["N", "8f", 0.0973, 0.1874, 0.0525], ["H", "8f", 0.1116, 0.407, 0.3422], ["H", "8f", 0.0768, 0.3143, 0.5635], ["H", "8f", 0.0951, 0.2472, 0.287], ["H", "8f", 0.105, 0.1388, 0.8108], ["H", "8f", 0.0857, 0.4788, 0.1612], ["H", "8f", 0.2098, 0.3364, 0.6281], ["H", "8f", 0.163, 0.4201, 0.8887], ["H", "8f", 0.2138, 0.4495, 0.2478], ["H", "8f", 0.165, 0.2242, 0.5891], ["Cu", "8f", 0.0532, 0.0698, 0.1275], ["C", "8f", 0.1058, 0.2595, 0.1562], ["C", "8f", 0.1116, 0.1986, 0.8904], ["C", "8f", 0.1272, 0.345, 0.1024], ["C", "8f", 0.1348, 0.2811, 0.8244], ["C", "8f", 0.1347, 0.424, 0.2205], ["C", "8f", 0.1428, 0.3548, 0.9337], ["C", "8f", 0.1482, 0.2892, 0.6414], ["Br", "8f", 0.1326, 0.0396, 0.4344]], "relaxed_in": "r²SCAN+rVV10", "starting_structure": "a measured one from the Crystallography Open Database"}, "ground_state": {"method": "r²SCAN+rVV10", "program": "our DFT code", "energy_above_hull_meV_per_atom": 156, "magnetic_order": "none"}, "notes_on_the_results": {"notes": ["The remaining notes are on the crystal's structure and ground state.", "Its volume ends 9% smaller than in the measured structure from which it began. The calculation leaves out thermal and zero-point expansion."]}, "run_times": {"this_property": ["Our DFT code, r²SCAN+rVV10 single point with Bader charges (76 atoms, 60 k-points): 46 s on 16 vCPUs (AMD EPYC)."]}}